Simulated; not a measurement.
{"formula": "RuOF2", "space_group": "Pca2_1", "property": "Mössbauer parameters", "of": {"nucleus": "99Ru"}, "method": {"name": "r²SCAN+rVV10", "program": "dft", "known_error": "In our tests its isomer shifts missed 11 measured ones by 0.06 mm/s on average, of a range of 1.9."}, "notes": ["The parameters are for atoms at rest. Velocities are for the γ ray of 89.4 keV. The coupling is eQVzz, for the excited level's tabulated quadrupole moment Q of +231 mb (Stone, IAEA, INDC(NDS)-0833, 2021).", "The hyperfine field rests on the calculated magnetic order, leaves out its orbital and dipolar parts, which can be as large, and isn't given as a value. In our tests on two oxides, with parallel spins, it was 0.9 and 2.9 times the measured one.", "The isomer shift is against Ru metal, from the density at the nucleus by a straight line that is fitted to the measured shifts of 11 sites. Four of those are complex ions, which we calculated in salts of our own choice. We haven't compared this nucleus's calculated couplings with measured ones.", "The gradients are those of the magnetic state, whose order, uneven filling of the orbitals or slight distortion can give a site a gradient or an asymmetry that the structure's symmetry forbids.", "The gradient at Ru depends on how its open d shell is filled, which spin–orbit coupling, left out here, can change. In our tests on four salts of Fe with nearly degenerate d orbitals, the splittings were mostly 1.6 to 3 times too large.", "The remaining notes are on the crystal's structure and ground state.", "Without a U, the gap in r²SCAN+rVV10 of a compound with moments on an open d shell can be several times too narrow.", "r²SCAN+rVV10 can choose the wrong magnetic order, or give one to a crystal that really has none."], "caution": "The crystal's structure or ground state is in some doubt; see the notes after the results.", "values": {"sites": {"Ru": {"isomer_shift_mm_per_s": -0.32, "quadrupole_coupling_mm_per_s": 0.7, "Vzz_1e21_V_per_m2": 9.06, "asymmetry": 0.27, "Vzz_axis": "at 22° to its shortest bond (to F)", "contact_hyperfine_field_T": null}}}, "structure": {"cell": {"a": 4.938, "b": 7.388, "c": 4.926}, "sites": [["Ru", "4a", 0.0093, 0.1585, 0], ["O", "4a", 0.1549, 0.0672, 0.3519], ["F", "4a", 0.1409, 0.3797, 0.1014], ["F", "4a", 0.157, 0.7457, 0.1562]], "relaxed_in": "r²SCAN+rVV10", "starting_structure": "a calculated one from the Open Quantum Materials Database"}, "ground_state": {"method": "r²SCAN+rVV10", "program": "dft", "energy_above_hull_meV_per_atom": 51, "magnetic_order": "antiferromagnetic"}, "notes_on_the_results": {"notes": ["At Ru the calculation gives a contact hyperfine field of size 31.7 T.", "By Löwdin's projections, Ru's d orbitals hold 6.09 electrons, and dxy + dx²−y² − (dxz + dyz)/2 − dz² is +0.53, with z along the axis of Vzz. These counts move charge from anions to cations, so they compare only between sites with like neighbours, and to about 0.03 electron. A positive imbalance makes Vzz more positive, but uneven p orbitals, which aren't counted, often outweigh it.", "The remaining notes are on the crystal's structure and ground state.", "Another structure of this formula, one from OQMD in space group Immm, lies 20 meV per atom below the crystal.", "The ground state leaves out spin–orbit coupling, which is strong on Ru, and can change or remove the moments, and with them the order and any gap."]}, "run_times": {"this_property": ["r²SCAN+rVV10 single point with electric field gradients (16 atoms, 216 k-points, spin-polarised): 44 s on 16 vCPUs (AMD EPYC).", "r²SCAN+rVV10 single point (16 atoms, 216 k-points, spin-polarised): 49 s on 16 vCPUs (AMD EPYC).", "Together these used 25 vCPU-minutes."]}}